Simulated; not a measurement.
{"material": "amorphous Sc₀.₈Al₀.₂O₁.₅ on 4H-SiC", "family": "amorphous insulators on GaN and silicon carbide", "design": {"channel": "4H-SiC", "host": "Sc", "guest": "Al", "share": 0.2, "nitrogen": 0}, "what": "one periodic stack of amorphous Sc₀.₈Al₀.₂O₁.₅ and 4H-SiC(0001), with two interfaces", "formula": "Al8Sc32C120H24O72Si120", "method": "Quenched from the melt with the learned potential PET-MAD, and partly relaxed in r²SCAN with the channel's inner planes held. The barriers use this stack's line-up, HSE06 edges for the channel, and dielectric-dependent PBE0 edges for the vibrating glass. The channel is two mirrored halves, whose backs are capped with hydrogen and face each other across a gap.", "check_against_measurements": {"summary": "Barriers for holes were compared with 18 photoemission values from three groups, mostly of simple oxides on GaN. A change of insulator within one group's values was 0.63 eV off, against 1.03 eV for predicting no change, but among the metal oxides alone it was hardly better than predicting no change. Barriers for electrons failed the same check (1.6 eV off, no better than no change), and oxynitrides, the interface's own dipole and the other properties are unchecked.", "properties": {"barrier for holes": {"bar": "missed, with an error in a change of 0.63 eV, where 0.5 was allowed and predicting no change gives 1.03", "least_change_taken_as_resolved": "0.65 eV"}}, "failed": {"barrier for electrons": "an error in a change of 1.63 eV, against a bar of 0.50 and 1.60 for predicting no change"}}, "known_limit": "Against 12 measured cases on GaN and SiC, ten of this method's conduction edges were within about 0.8 eV, as often high as low. MgO's was about 3 eV too low, and that of an oxide of Al and Ti 1.5 eV too high. So a change in the barrier for electrons between insulators was no better than predicting none.", "caveats": ["By our own rule, a cell is partly crystallised if its cations' strongest Bragg peak is over half a perfect crystal's. Glassy ones have 0.15 to 0.4 of it, and some lie between.", "The hybrid's gaps of these glasses can miss those of real films by about 2 eV either way. Silica's is 9.9 eV against a measured 8.9 (Afanas'ev and Stesmans, 2000), and MgO's barriers on GaN are 2.3 eV for holes and 0.1 for electrons, against a measured 1.2 and 2.8 (Supardan and colleagues, 2019)."], "quench_ps": 13.8, "partly_crystallised": false, "strongest_bragg_peak_of_the_cations": 0.301, "barriers_ev": {"electrons": 1.191, "holes": 1.708}, "r2scan_gap_at_one_k_point_ev": 2.952, "largest_force_left_ev_angstrom": 0.076, "structure_from_learned_potential": {"lattice_angstrom": [[9.228, 5.328, 0.0], [-9.228, 5.328, 0.0], [0.0, 0.0, 43.355]], "sites_fractional": [["Si", 0.0057, 0.5064, 0.6326], ["Si", 0.1742, 0.8442, 0.6335], ["Si", 0.0006, 0.9995, 0.6316], ["Si", 0.1724, 0.3339, 0.632], ["Si", 0.3353, 0.6697, 0.6323], ["Si", 0.3405, 0.1719, 0.6316], ["Si", 0.5014, 0.5023, 0.6326], ["Si", 0.671, 0.837, 0.6313], ["Si", 0.5064, 0.0026, 0.6329], ["Si", 0.6737, 0.3408, 0.6326], ["Si", 0.8365, 0.6723, 0.6327], ["Si", 0.8422, 0.1744, 0.6343], ["C", 0.1708, 0.6741, 0.6184], ["C", 0.3406, 0.0052, 0.618], ["C", 0.1696, 0.166, 0.6176], ["C", 0.3361, 0.503, 0.6179], ["C", 0.5034, 0.8357, 0.6179], ["C", 0.5058, 0.3384, 0.6175], ["C", 0.6685, 0.6687, 0.6178], ["C", 0.8366, 0.0051, 0.6178], ["C", 0.6726, 0.1716, 0.6192], ["C", 0.8382, 0.5058, 0.6182], ["C", 0.0041, 0.8356, 0.6179], ["C", 0.0065, 0.3387, 0.6183], ["Si", 0.1671, 0.668, 0.5744], ["Si", 0.3344, 0.0006, 0.5742], ["Si", 0.1669, 0.1662, 0.574], ["Si", 0.3337, 0.5005, 0.5742], ["Si", 0.5005, 0.8338, 0.5741], ["Si", 0.5011, 0.3342, 0.574], ["Si", 0.6667, 0.6666, 0.5741], ["Si", 0.8338, 0.0013, 0.5742], ["Si", 0.6678, 0.1675, 0.5747], ["Si", 0.834, 0.501, 0.5743], ["Si", 0.0007, 0.8334, 0.5742], ["Si", 0.001, 0.3341, 0.5745], ["C", 0.1667, 0.5, 0.5596], ["C", 0.3333, 0.8333, 0.5596], ["C", 0.1667, 1.0, 0.5596], ["C", 0.3333, 0.3333, 0.5596], ["C", 0.5, 0.6667, 0.5596], ["C", 0.5, 0.1667, 0.5596], ["C", 0.6667, 0.5, 0.5596], ["C", 0.8333, 0.8333, 0.5596], ["C", 0.6667, 1.0, 0.5596], ["C", 0.8333, 0.3333, 0.5596], ["C", 0.0, 0.6667, 0.5596], ["C", 0.0, 0.1667, 0.5596], ["Si", 0.1667, 0.5, 0.5159], ["Si", 0.3333, 0.8333, 0.5159], ["Si", 0.1667, 1.0, 0.5159], ["Si", 0.3333, 0.3333, 0.5159], ["Si", 0.5, 0.6667, 0.5159], ["Si", 0.5, 0.1667, 0.5159], ["Si", 0.6667, 0.5, 0.5159], ["Si", 0.8333, 0.8333, 0.5159], ["Si", 0.6667, 1.0, 0.5159], ["Si", 0.8333, 0.3333, 0.5159], ["Si", 0.0, 0.6667, 0.5159], ["Si", 0.0, 0.1667, 0.5159], ["C", 0.1667, 0.6667, 0.5014], ["C", 0.3333, 0.0, 0.5014], ["C", 0.1667, 0.1667, 0.5014], ["C", 0.3333, 0.5, 0.5014], ["C", 0.5, 0.8333, 0.5014], ["C", 0.5, 0.3333, 0.5014], ["C", 0.6667, 0.6667, 0.5014], ["C", 0.8333, 0.0, 0.5014], ["C", 0.6667, 0.1667, 0.5014], ["C", 0.8333, 0.5, 0.5014], ["C", 0.0, 0.8333, 0.5014], ["C", 0.0, 0.3333, 0.5014], ["Si", 0.1667, 0.6667, 0.4578], ["Si", 0.3333, 0.0, 0.4578], ["Si", 0.1667, 0.1667, 0.4578], ["Si", 0.3333, 0.5, 0.4578], ["Si", 0.5, 0.8333, 0.4578], ["Si", 0.5, 0.3333, 0.4578], ["Si", 0.6667, 0.6667, 0.4578], ["Si", 0.8333, 0.0, 0.4578], ["Si", 0.6667, 0.1667, 0.4578], ["Si", 0.8333, 0.5, 0.4578], ["Si", 0.0, 0.8333, 0.4578], ["Si", 0.0, 0.3333, 0.4578], ["C", 1.0, 0.5, 0.4435], ["C", 0.1667, 0.8333, 0.4435], ["C", 0.0, 0.0, 0.4435], ["C", 0.1667, 0.3333, 0.4435], ["C", 0.3333, 0.6667, 0.4435], ["C", 0.3333, 0.1667, 0.4435], ["C", 0.5, 0.5, 0.4435], ["C", 0.6667, 0.8333, 0.4435], ["C", 0.5, 1.0, 0.4435], ["C", 0.6667, 0.3333, 0.4435], ["C", 0.8333, 0.6667, 0.4435], ["C", 0.8333, 0.1667, 0.4435], ["Si", 1.0, 0.5, 0.3998], ["Si", 0.1667, 0.8333, 0.3998], ["Si", 0.0, 0.0, 0.3998], ["Si", 0.1667, 0.3333, 0.3998], ["Si", 0.3333, 0.6667, 0.3998], ["Si", 0.3333, 0.1667, 0.3998], ["Si", 0.5, 0.5, 0.3998], ["Si", 0.6667, 0.8333, 0.3998], ["Si", 0.5, 1.0, 0.3998], ["Si", 0.6667, 0.3333, 0.3998], ["Si", 0.8333, 0.6667, 0.3998], ["Si", 0.8333, 0.1667, 0.3998], ["C", 0.1667, 0.6667, 0.3852], ["C", 0.3333, 0.0, 0.3852], ["C", 0.1667, 0.1667, 0.3852], ["C", 0.3333, 0.5, 0.3852], ["C", 0.5, 0.8333, 0.3852], ["C", 0.5, 0.3333, 0.3852], ["C", 0.6667, 0.6667, 0.3852], ["C", 0.8333, 0.0, 0.3852], ["C", 0.6667, 0.1667, 0.3852], ["C", 0.8333, 0.5, 0.3852], ["C", 0.0, 0.8333, 0.3852], ["C", 0.0, 0.3333, 0.3852], ["H", 0.1667, 0.6667, 0.3606], ["H", 0.3333, 0.0, 0.3606], ["H", 0.1667, 0.1667, 0.3606], ["H", 0.3333, 0.5, 0.3606], ["H", 0.5, 0.8333, 0.3606], ["H", 0.5, 0.3333, 0.3606], ["H", 0.6667, 0.6667, 0.3606], ["H", 0.8333, 0.0, 0.3606], ["H", 0.6667, 0.1667, 0.3606], ["H", 0.8333, 0.5, 0.3606], ["H", 0.0, 0.8333, 0.3606], ["H", 0.0, 0.3333, 0.3606], ["Si", 0.9958, 0.4982, 0.0004], ["Si", 0.1646, 0.8333, 0.9994], ["Si", 0.9953, 0.9955, 0.0003], ["Si", 0.1632, 0.3339, 0.9998], ["Si", 0.3282, 0.6658, 1.0], ["Si", 0.3327, 0.1675, 0.9991], ["Si", 0.4969, 0.4996, 0.0008], ["Si", 0.6653, 0.8334, 0.0005], ["Si", 0.4962, 0.9991, 0.9993], ["Si", 0.6619, 0.3345, 0.0007], ["Si", 0.8334, 0.6663, 0.0], ["Si", 0.8314, 0.1655, 1.0], ["C", 0.1627, 0.665, 0.0143], ["C", 0.3315, 0.0006, 0.0141], ["C", 0.1639, 0.1656, 0.0133], ["C", 0.3309, 0.5003, 0.0143], ["C", 0.4975, 0.8324, 0.014], ["C", 0.4972, 0.3338, 0.0151], ["C", 0.6659, 0.6666, 0.014], ["C", 0.8307, 0.9989, 0.015], ["C", 0.6638, 0.1672, 0.0136], ["C", 0.8304, 0.4991, 0.0145], ["C", 0.9977, 0.8313, 0.0146], ["C", 0.9971, 0.333, 0.0147], ["Si", 0.1661, 0.6664, 0.058], ["Si", 0.3331, 0.0003, 0.0578], ["Si", 0.1663, 0.1665, 0.0576], ["Si", 0.3327, 0.5, 0.0581], ["Si", 0.4995, 0.8332, 0.0579], ["Si", 0.4995, 0.3332, 0.0584], ["Si", 0.6667, 0.6668, 0.0581], ["Si", 0.8329, 0.9997, 0.0583], ["Si", 0.666, 0.1667, 0.0578], ["Si", 0.833, 0.5, 0.0583], ["Si", 0.9997, 0.833, 0.0581], ["Si", 0.9995, 0.3333, 0.0581], ["C", 0.1667, 0.5, 0.0725], ["C", 0.3333, 0.8333, 0.0725], ["C", 0.1667, 1.0, 0.0725], ["C", 0.3333, 0.3333, 0.0725], ["C", 0.5, 0.6667, 0.0725], ["C", 0.5, 0.1667, 0.0725], ["C", 0.6667, 0.5, 0.0725], ["C", 0.8333, 0.8333, 0.0725], ["C", 0.6667, 1.0, 0.0725], ["C", 0.8333, 0.3333, 0.0725], ["C", 0.0, 0.6667, 0.0725], ["C", 0.0, 0.1667, 0.0725], ["Si", 0.1667, 0.5, 0.1161], ["Si", 0.3333, 0.8333, 0.1161], ["Si", 0.1667, 1.0, 0.1161], ["Si", 0.3333, 0.3333, 0.1161], ["Si", 0.5, 0.6667, 0.1161], ["Si", 0.5, 0.1667, 0.1161], ["Si", 0.6667, 0.5, 0.1161], ["Si", 0.8333, 0.8333, 0.1161], ["Si", 0.6667, 1.0, 0.1161], ["Si", 0.8333, 0.3333, 0.1161], ["Si", 0.0, 0.6667, 0.1161], ["Si", 0.0, 0.1667, 0.1161], ["C", 0.1667, 0.6667, 0.1307], ["C", 0.3333, 0.0, 0.1307], ["C", 0.1667, 0.1667, 0.1307], ["C", 0.3333, 0.5, 0.1307], ["C", 0.5, 0.8333, 0.1307], ["C", 0.5, 0.3333, 0.1307], ["C", 0.6667, 0.6667, 0.1307], ["C", 0.8333, 0.0, 0.1307], ["C", 0.6667, 0.1667, 0.1307], ["C", 0.8333, 0.5, 0.1307], ["C", 0.0, 0.8333, 0.1307], ["C", 0.0, 0.3333, 0.1307], ["Si", 0.1667, 0.6667, 0.1742], ["Si", 0.3333, 0.0, 0.1742], ["Si", 0.1667, 0.1667, 0.1742], ["Si", 0.3333, 0.5, 0.1742], ["Si", 0.5, 0.8333, 0.1742], ["Si", 0.5, 0.3333, 0.1742], ["Si", 0.6667, 0.6667, 0.1742], ["Si", 0.8333, 0.0, 0.1742], ["Si", 0.6667, 0.1667, 0.1742], ["Si", 0.8333, 0.5, 0.1742], ["Si", 0.0, 0.8333, 0.1742], ["Si", 0.0, 0.3333, 0.1742], ["C", 1.0, 0.5, 0.1886], ["C", 0.1667, 0.8333, 0.1886], ["C", 0.0, 0.0, 0.1886], ["C", 0.1667, 0.3333, 0.1886], ["C", 0.3333, 0.6667, 0.1886], ["C", 0.3333, 0.1667, 0.1886], ["C", 0.5, 0.5, 0.1886], ["C", 0.6667, 0.8333, 0.1886], ["C", 0.5, 1.0, 0.1886], ["C", 0.6667, 0.3333, 0.1886], ["C", 0.8333, 0.6667, 0.1886], ["C", 0.8333, 0.1667, 0.1886], ["Si", 1.0, 0.5, 0.2323], ["Si", 0.1667, 0.8333, 0.2323], ["Si", 0.0, 0.0, 0.2323], ["Si", 0.1667, 0.3333, 0.2323], ["Si", 0.3333, 0.6667, 0.2323], ["Si", 0.3333, 0.1667, 0.2323], ["Si", 0.5, 0.5, 0.2323], ["Si", 0.6667, 0.8333, 0.2323], ["Si", 0.5, 1.0, 0.2323], ["Si", 0.6667, 0.3333, 0.2323], ["Si", 0.8333, 0.6667, 0.2323], ["Si", 0.8333, 0.1667, 0.2323], ["C", 0.1667, 0.6667, 0.2468], ["C", 0.3333, 0.0, 0.2468], ["C", 0.1667, 0.1667, 0.2468], ["C", 0.3333, 0.5, 0.2468], ["C", 0.5, 0.8333, 0.2468], ["C", 0.5, 0.3333, 0.2468], ["C", 0.6667, 0.6667, 0.2468], ["C", 0.8333, 0.0, 0.2468], ["C", 0.6667, 0.1667, 0.2468], ["C", 0.8333, 0.5, 0.2468], ["C", 0.0, 0.8333, 0.2468], ["C", 0.0, 0.3333, 0.2468], ["H", 0.1667, 0.6667, 0.2715], ["H", 0.3333, 0.0, 0.2715], ["H", 0.1667, 0.1667, 0.2715], ["H", 0.3333, 0.5, 0.2715], ["H", 0.5, 0.8333, 0.2715], ["H", 0.5, 0.3333, 0.2715], ["H", 0.6667, 0.6667, 0.2715], ["H", 0.8333, 0.0, 0.2715], ["H", 0.6667, 0.1667, 0.2715], ["H", 0.8333, 0.5, 0.2715], ["H", 0.0, 0.8333, 0.2715], ["H", 0.0, 0.3333, 0.2715], ["O", 0.6665, 0.1363, 0.7807], ["O", 0.6549, 0.6611, 0.9098], ["Al", 0.3235, 0.7595, 0.8066], ["Sc", 0.8795, 0.3672, 0.7044], ["O", 0.3185, 0.7851, 0.848], ["Sc", 0.8697, 0.1541, 0.8774], ["O", 0.4953, 0.495, 0.9624], ["Sc", 0.1525, 0.2863, 0.821], ["O", 0.479, 0.2809, 0.7858], ["O", 0.1768, 0.6614, 0.9029], ["O", 0.3473, 0.9285, 0.7932], ["Sc", 0.6752, 0.3265, 0.7651], ["O", 0.1711, 0.1156, 0.791], ["O", 0.6838, 0.3525, 0.671], ["O", 0.6756, 0.8368, 0.6695], ["O", 0.6592, 0.3572, 0.9617], ["O", 0.1865, 0.3183, 0.6694], ["O", 0.3553, 0.1849, 0.6695], ["O", 0.673, 0.1388, 0.8974], ["Sc", 0.3365, 0.098, 0.8143], ["O", 0.7976, 0.4865, 0.7311], ["O", 0.0062, 0.3006, 0.9073], ["O", 0.6623, 0.9694, 0.8469], ["O", 0.0094, 0.5148, 0.6704], ["O", 0.8317, 0.2903, 0.8468], ["Al", 0.1967, 0.9664, 0.7082], ["O", 0.8249, 0.9863, 0.7853], ["Sc", 0.7897, 0.0865, 0.7462], ["Sc", 0.7989, 0.1306, 0.8131], ["Sc", 0.0376, 0.1587, 0.9337], ["O", 0.1547, 0.3397, 0.9623], ["O", 0.9678, 0.1192, 0.8398], ["O", 0.8263, 0.6846, 0.6706], ["Al", 0.8229, 0.84, 0.6923], ["O", 0.3715, 0.04, 0.7269], ["O", 0.9983, 0.3107, 0.7932], ["O", 0.3139, 0.9611, 0.8964], ["Sc", 0.0272, 0.1611, 0.6997], ["Sc", 0.1461, 0.7937, 0.8671], ["O", 0.8294, 0.1549, 0.9628], ["O", 0.2989, 0.4077, 0.7866], ["Sc", 0.9999, 0.4757, 0.8212], ["Sc", 0.5, 0.9816, 0.871], ["O", 0.6094, 0.8985, 0.7387], ["Sc", 0.5214, 0.1746, 0.697], ["Al", 0.4911, 0.3418, 0.9434], ["O", 0.8043, 0.4694, 0.9052], ["O", 0.3336, 0.6767, 0.6701], ["Sc", 0.9818, 0.9578, 0.813], ["Sc", 0.3066, 0.605, 0.8707], ["Sc", 0.8083, 0.6288, 0.8189], ["Sc", 0.4744, 0.4483, 0.8127], ["Sc", 0.3089, 0.2545, 0.7549], ["Sc", 0.1334, 0.4816, 0.9298], ["Sc", 0.4606, 0.9545, 0.7548], ["Sc", 0.5064, 0.823, 0.6973], ["Sc", 0.6907, 0.3256, 0.8728], ["O", 0.8747, 0.9786, 0.7214], ["Sc", 0.6703, 0.5189, 0.7013], ["O", 0.0591, 0.5319, 0.7308], ["Al", 0.5727, 0.5275, 0.8805], ["O", 0.4874, 0.3376, 0.7194], ["O", 0.7073, 0.7019, 0.7206], ["O", 0.3449, 0.7765, 0.7265], ["O", 0.1867, 0.8639, 0.6716], ["O", 0.8358, 0.9989, 0.9119], ["O", 0.4936, 0.352, 0.9026], ["O", 0.6651, 0.8279, 0.9616], ["O", 0.1691, 0.8333, 0.9624], ["O", 0.162, 0.4593, 0.8443], ["O", 0.8394, 0.4774, 0.7916], ["Al", 0.8288, 0.4978, 0.9436], ["O", 0.9789, 0.9784, 0.9628], ["O", 0.3544, 0.1888, 0.9618], ["O", 0.9791, 0.494, 0.9618], ["O", 0.0837, 0.7966, 0.7253], ["O", 0.8655, 0.1932, 0.6718], ["O", 0.9682, 0.2656, 0.73], ["O", 0.5017, 0.6169, 0.8547], ["O", 0.4908, 0.488, 0.6708], ["O", 0.4959, 0.991, 0.9616], ["O", 0.9825, 0.982, 0.6694], ["O", 0.3264, 0.282, 0.8419], ["Sc", 0.9841, 0.6446, 0.7577], ["O", 0.1638, 0.9707, 0.8444], ["Sc", 0.8227, 0.8236, 0.9326], ["Sc", 0.3105, 0.8411, 0.9322], ["O", 0.2657, 0.3848, 0.7266], ["O", 0.49, 0.7618, 0.8034], ["O", 0.5122, 0.9987, 0.6713], ["O", 0.7919, 0.8007, 0.8356], ["O", 0.4925, 0.8376, 0.91], ["Sc", 0.1446, 0.4338, 0.7568], ["Al", 0.3408, 0.3346, 0.6931], ["Al", 0.6189, 0.7907, 0.8333], ["O", 0.1506, 0.1255, 0.9049], ["O", 0.8358, 0.6577, 0.9612], ["O", 0.9226, 0.7792, 0.7828], ["O", 0.6839, 0.2026, 0.7251], ["O", 0.1593, 0.6209, 0.7893], ["O", 0.9833, 0.6407, 0.8431], ["Sc", 0.3049, 0.1492, 0.8798], ["O", 0.6466, 0.4759, 0.8492], ["Sc", 0.1701, 0.6846, 0.6992], ["O", 0.638, 0.6029, 0.7896], ["Sc", 0.485, 0.6614, 0.9334], ["Sc", 0.7322, 0.7836, 0.7631], ["Sc", 0.6679, 0.02, 0.9337], ["O", 0.1851, 0.1233, 0.7166], ["O", 0.3247, 0.5141, 0.9092], ["O", 0.3214, 0.6632, 0.9617], ["O", 0.4887, 0.147, 0.8519]]}, "structure_after_r2scan": {"lattice_angstrom": [[9.228, 5.328, 0.0], [-9.228, 5.328, 0.0], [0.0, 0.0, 43.355]], "sites_fractional": [["Si", 0.0029, 0.5041, 0.6324], ["Si", 0.1717, 0.8422, 0.6333], ["Si", 0.9981, 0.9975, 0.6314], ["Si", 0.1704, 0.3331, 0.6315], ["Si", 0.3334, 0.6679, 0.632], ["Si", 0.3368, 0.171, 0.6315], ["Si", 0.5006, 0.5021, 0.6321], ["Si", 0.669, 0.8358, 0.631], ["Si", 0.504, 0.0021, 0.6325], ["Si", 0.6713, 0.3387, 0.6325], ["Si", 0.8341, 0.6708, 0.6327], ["Si", 0.8402, 0.1733, 0.6338], ["C", 0.1687, 0.6723, 0.6184], ["C", 0.3381, 0.0045, 0.618], ["C", 0.1669, 0.1649, 0.6174], ["C", 0.3348, 0.5021, 0.6176], ["C", 0.5014, 0.8349, 0.6178], ["C", 0.5038, 0.3372, 0.6175], ["C", 0.6673, 0.6681, 0.6175], ["C", 0.8347, 0.0039, 0.6176], ["C", 0.6707, 0.1704, 0.6189], ["C", 0.8359, 0.5043, 0.6183], ["C", 0.0021, 0.8339, 0.6178], ["C", 0.0049, 0.3378, 0.6179], ["Si", 0.1667, 0.6677, 0.5745], ["Si", 0.3341, 0.0007, 0.5743], ["Si", 0.1663, 0.1658, 0.574], ["Si", 0.3335, 0.5004, 0.5741], ["Si", 0.5001, 0.8336, 0.5741], ["Si", 0.5009, 0.334, 0.5741], ["Si", 0.6665, 0.6664, 0.574], ["Si", 0.8335, 0.0011, 0.5742], ["Si", 0.6674, 0.1672, 0.5747], ["Si", 0.8336, 0.5009, 0.5744], ["Si", 0.0004, 0.8329, 0.5742], ["Si", 0.0008, 0.3339, 0.5744], ["C", 0.1667, 0.5, 0.5596], ["C", 0.3333, 0.8333, 0.5596], ["C", 0.1667, 1.0, 0.5596], ["C", 0.3333, 0.3333, 0.5596], ["C", 0.5, 0.6667, 0.5596], ["C", 0.5, 0.1667, 0.5596], ["C", 0.6667, 0.5, 0.5596], ["C", 0.8333, 0.8333, 0.5596], ["C", 0.6667, 1.0, 0.5596], ["C", 0.8333, 0.3333, 0.5596], ["C", 0.0, 0.6667, 0.5596], ["C", 0.0, 0.1667, 0.5596], ["Si", 0.1667, 0.5, 0.5159], ["Si", 0.3333, 0.8333, 0.5159], ["Si", 0.1667, 1.0, 0.5159], ["Si", 0.3333, 0.3333, 0.5159], ["Si", 0.5, 0.6667, 0.5159], ["Si", 0.5, 0.1667, 0.5159], ["Si", 0.6667, 0.5, 0.5159], ["Si", 0.8333, 0.8333, 0.5159], ["Si", 0.6667, 1.0, 0.5159], ["Si", 0.8333, 0.3333, 0.5159], ["Si", 0.0, 0.6667, 0.5159], ["Si", 0.0, 0.1667, 0.5159], ["C", 0.1667, 0.6667, 0.5014], ["C", 0.3333, 0.0, 0.5014], ["C", 0.1667, 0.1667, 0.5014], ["C", 0.3333, 0.5, 0.5014], ["C", 0.5, 0.8333, 0.5014], ["C", 0.5, 0.3333, 0.5014], ["C", 0.6667, 0.6667, 0.5014], ["C", 0.8333, 0.0, 0.5014], ["C", 0.6667, 0.1667, 0.5014], ["C", 0.8333, 0.5, 0.5014], ["C", 0.0, 0.8333, 0.5014], ["C", 0.0, 0.3333, 0.5014], ["Si", 0.1667, 0.6667, 0.4578], ["Si", 0.3333, 0.0, 0.4578], ["Si", 0.1667, 0.1667, 0.4578], ["Si", 0.3333, 0.5, 0.4578], ["Si", 0.5, 0.8333, 0.4578], ["Si", 0.5, 0.3333, 0.4578], ["Si", 0.6667, 0.6667, 0.4578], ["Si", 0.8333, 0.0, 0.4578], ["Si", 0.6667, 0.1667, 0.4578], ["Si", 0.8333, 0.5, 0.4578], ["Si", 0.0, 0.8333, 0.4578], ["Si", 0.0, 0.3333, 0.4578], ["C", 1.0, 0.5, 0.4435], ["C", 0.1667, 0.8333, 0.4435], ["C", 0.0, 0.0, 0.4435], ["C", 0.1667, 0.3333, 0.4435], ["C", 0.3333, 0.6667, 0.4435], ["C", 0.3333, 0.1667, 0.4435], ["C", 0.5, 0.5, 0.4435], ["C", 0.6667, 0.8333, 0.4435], ["C", 0.5, 1.0, 0.4435], ["C", 0.6667, 0.3333, 0.4435], ["C", 0.8333, 0.6667, 0.4435], ["C", 0.8333, 0.1667, 0.4435], ["Si", 1.0, 0.5, 0.3998], ["Si", 0.1667, 0.8333, 0.3998], ["Si", 0.0, 0.0, 0.3998], ["Si", 0.1667, 0.3333, 0.3998], ["Si", 0.3333, 0.6667, 0.3998], ["Si", 0.3333, 0.1667, 0.3998], ["Si", 0.5, 0.5, 0.3998], ["Si", 0.6667, 0.8333, 0.3998], ["Si", 0.5, 1.0, 0.3998], ["Si", 0.6667, 0.3333, 0.3998], ["Si", 0.8333, 0.6667, 0.3998], ["Si", 0.8333, 0.1667, 0.3998], ["C", 0.1667, 0.6667, 0.3852], ["C", 0.3333, 0.0, 0.3852], ["C", 0.1667, 0.1667, 0.3852], ["C", 0.3333, 0.5, 0.3852], ["C", 0.5, 0.8333, 0.3852], ["C", 0.5, 0.3333, 0.3852], ["C", 0.6667, 0.6667, 0.3852], ["C", 0.8333, 0.0, 0.3852], ["C", 0.6667, 0.1667, 0.3852], ["C", 0.8333, 0.5, 0.3852], ["C", 0.0, 0.8333, 0.3852], ["C", 0.0, 0.3333, 0.3852], ["H", 0.1667, 0.6667, 0.3606], ["H", 0.3333, 0.0, 0.3606], ["H", 0.1667, 0.1667, 0.3606], ["H", 0.3333, 0.5, 0.3606], ["H", 0.5, 0.8333, 0.3606], ["H", 0.5, 0.3333, 0.3606], ["H", 0.6667, 0.6667, 0.3606], ["H", 0.8333, 0.0, 0.3606], ["H", 0.6667, 0.1667, 0.3606], ["H", 0.8333, 0.5, 0.3606], ["H", 0.0, 0.8333, 0.3606], ["H", 0.0, 0.3333, 0.3606], ["Si", 0.9955, 0.4954, 0.0002], ["Si", 0.1644, 0.8302, 0.999], ["Si", 0.9946, 0.9921, 0.0003], ["Si", 0.1626, 0.3302, 0.9998], ["Si", 0.3279, 0.6624, 0.9998], ["Si", 0.3318, 0.1645, 0.9991], ["Si", 0.4965, 0.4961, 0.0007], ["Si", 0.6647, 0.8301, 0.0004], ["Si", 0.4957, 0.9961, 0.999], ["Si", 0.6612, 0.331, 0.0008], ["Si", 0.833, 0.6629, 1.0], ["Si", 0.8311, 0.1626, 0.9997], ["C", 0.1626, 0.6626, 0.0141], ["C", 0.331, 0.9979, 0.0138], ["C", 0.1632, 0.1625, 0.0134], ["C", 0.3306, 0.4974, 0.0142], ["C", 0.497, 0.8297, 0.0139], ["C", 0.4967, 0.3309, 0.0151], ["C", 0.6655, 0.6636, 0.0139], ["C", 0.8302, 0.9961, 0.0149], ["C", 0.6634, 0.1644, 0.0134], ["C", 0.83, 0.4962, 0.0145], ["C", 0.9978, 0.8285, 0.0145], ["C", 0.9969, 0.3305, 0.0145], ["Si", 0.166, 0.6658, 0.0578], ["Si", 0.3329, 0.9997, 0.0575], ["Si", 0.166, 0.1657, 0.0575], ["Si", 0.3327, 0.4995, 0.0579], ["Si", 0.4994, 0.8327, 0.0578], ["Si", 0.4993, 0.3327, 0.0583], ["Si", 0.6667, 0.6663, 0.0579], ["Si", 0.8327, 0.9993, 0.0581], ["Si", 0.6659, 0.1662, 0.0576], ["Si", 0.8329, 0.4994, 0.0582], ["Si", 0.9997, 0.8324, 0.0579], ["Si", 0.9994, 0.3329, 0.0579], ["C", 0.1667, 0.5, 0.0725], ["C", 0.3333, 0.8333, 0.0725], ["C", 0.1667, 1.0, 0.0725], ["C", 0.3333, 0.3333, 0.0725], ["C", 0.5, 0.6667, 0.0725], ["C", 0.5, 0.1667, 0.0725], ["C", 0.6667, 0.5, 0.0725], ["C", 0.8333, 0.8333, 0.0725], ["C", 0.6667, 1.0, 0.0725], ["C", 0.8333, 0.3333, 0.0725], ["C", 0.0, 0.6667, 0.0725], ["C", 0.0, 0.1667, 0.0725], ["Si", 0.1667, 0.5, 0.1161], ["Si", 0.3333, 0.8333, 0.1161], ["Si", 0.1667, 1.0, 0.1161], ["Si", 0.3333, 0.3333, 0.1161], ["Si", 0.5, 0.6667, 0.1161], ["Si", 0.5, 0.1667, 0.1161], ["Si", 0.6667, 0.5, 0.1161], ["Si", 0.8333, 0.8333, 0.1161], ["Si", 0.6667, 1.0, 0.1161], ["Si", 0.8333, 0.3333, 0.1161], ["Si", 0.0, 0.6667, 0.1161], ["Si", 0.0, 0.1667, 0.1161], ["C", 0.1667, 0.6667, 0.1307], ["C", 0.3333, 0.0, 0.1307], ["C", 0.1667, 0.1667, 0.1307], ["C", 0.3333, 0.5, 0.1307], ["C", 0.5, 0.8333, 0.1307], ["C", 0.5, 0.3333, 0.1307], ["C", 0.6667, 0.6667, 0.1307], ["C", 0.8333, 0.0, 0.1307], ["C", 0.6667, 0.1667, 0.1307], ["C", 0.8333, 0.5, 0.1307], ["C", 0.0, 0.8333, 0.1307], ["C", 0.0, 0.3333, 0.1307], ["Si", 0.1667, 0.6667, 0.1742], ["Si", 0.3333, 0.0, 0.1742], ["Si", 0.1667, 0.1667, 0.1742], ["Si", 0.3333, 0.5, 0.1742], ["Si", 0.5, 0.8333, 0.1742], ["Si", 0.5, 0.3333, 0.1742], ["Si", 0.6667, 0.6667, 0.1742], ["Si", 0.8333, 0.0, 0.1742], ["Si", 0.6667, 0.1667, 0.1742], ["Si", 0.8333, 0.5, 0.1742], ["Si", 0.0, 0.8333, 0.1742], ["Si", 0.0, 0.3333, 0.1742], ["C", 1.0, 0.5, 0.1886], ["C", 0.1667, 0.8333, 0.1886], ["C", 0.0, 0.0, 0.1886], ["C", 0.1667, 0.3333, 0.1886], ["C", 0.3333, 0.6667, 0.1886], ["C", 0.3333, 0.1667, 0.1886], ["C", 0.5, 0.5, 0.1886], ["C", 0.6667, 0.8333, 0.1886], ["C", 0.5, 1.0, 0.1886], ["C", 0.6667, 0.3333, 0.1886], ["C", 0.8333, 0.6667, 0.1886], ["C", 0.8333, 0.1667, 0.1886], ["Si", 1.0, 0.5, 0.2323], ["Si", 0.1667, 0.8333, 0.2323], ["Si", 0.0, 0.0, 0.2323], ["Si", 0.1667, 0.3333, 0.2323], ["Si", 0.3333, 0.6667, 0.2323], ["Si", 0.3333, 0.1667, 0.2323], ["Si", 0.5, 0.5, 0.2323], ["Si", 0.6667, 0.8333, 0.2323], ["Si", 0.5, 1.0, 0.2323], ["Si", 0.6667, 0.3333, 0.2323], ["Si", 0.8333, 0.6667, 0.2323], ["Si", 0.8333, 0.1667, 0.2323], ["C", 0.1667, 0.6667, 0.2468], ["C", 0.3333, 0.0, 0.2468], ["C", 0.1667, 0.1667, 0.2468], ["C", 0.3333, 0.5, 0.2468], ["C", 0.5, 0.8333, 0.2468], ["C", 0.5, 0.3333, 0.2468], ["C", 0.6667, 0.6667, 0.2468], ["C", 0.8333, 0.0, 0.2468], ["C", 0.6667, 0.1667, 0.2468], ["C", 0.8333, 0.5, 0.2468], ["C", 0.0, 0.8333, 0.2468], ["C", 0.0, 0.3333, 0.2468], ["H", 0.1667, 0.6667, 0.2715], ["H", 0.3333, 0.0, 0.2715], ["H", 0.1667, 0.1667, 0.2715], ["H", 0.3333, 0.5, 0.2715], ["H", 0.5, 0.8333, 0.2715], ["H", 0.5, 0.3333, 0.2715], ["H", 0.6667, 0.6667, 0.2715], ["H", 0.8333, 0.0, 0.2715], ["H", 0.6667, 0.1667, 0.2715], ["H", 0.8333, 0.5, 0.2715], ["H", 0.0, 0.8333, 0.2715], ["H", 0.0, 0.3333, 0.2715], ["O", 0.6698, 0.1258, 0.781], ["O", 0.6561, 0.6518, 0.9095], ["Al", 0.3374, 0.7415, 0.8051], ["Sc", 0.8732, 0.3575, 0.7035], ["O", 0.3276, 0.7643, 0.8465], ["Sc", 0.8758, 0.1417, 0.8771], ["O", 0.4952, 0.4895, 0.9624], ["Sc", 0.1531, 0.2637, 0.8201], ["O", 0.476, 0.2569, 0.7847], ["O", 0.179, 0.649, 0.9021], ["O", 0.3564, 0.9099, 0.7929], ["Sc", 0.6769, 0.3144, 0.7658], ["O", 0.1703, 0.096, 0.7905], ["O", 0.6785, 0.3472, 0.671], ["O", 0.6704, 0.8328, 0.6691], ["O", 0.6575, 0.3517, 0.9618], ["O", 0.1851, 0.3197, 0.6689], ["O", 0.348, 0.1855, 0.6694], ["O", 0.6752, 0.1259, 0.8965], ["Sc", 0.3359, 0.0781, 0.8143], ["O", 0.7923, 0.4735, 0.7307], ["O", 0.0079, 0.2909, 0.9071], ["O", 0.6599, 0.9485, 0.8466], ["O", 0.0032, 0.5093, 0.6702], ["O", 0.8319, 0.2719, 0.8461], ["Al", 0.1838, 0.9532, 0.7084], ["O", 0.8147, 0.959, 0.784], ["Sc", 0.7878, 0.0753, 0.7462], ["Sc", 0.7974, 0.1096, 0.8131], ["Sc", 0.0426, 0.1506, 0.9336], ["O", 0.1541, 0.3319, 0.9622], ["O", 0.9656, 0.0986, 0.839], ["O", 0.821, 0.6809, 0.6707], ["Al", 0.8154, 0.8348, 0.6922], ["O", 0.3593, 0.0417, 0.7275], ["O", 0.9969, 0.2869, 0.7925], ["O", 0.3141, 0.945, 0.8953], ["Sc", 0.0259, 0.1589, 0.6992], ["Sc", 0.1525, 0.7745, 0.8656], ["O", 0.8292, 0.1513, 0.9625], ["O", 0.3003, 0.3874, 0.7857], ["Sc", 0.0041, 0.4555, 0.8209], ["Sc", 0.5017, 0.965, 0.8711], ["O", 0.5974, 0.8851, 0.7396], ["Sc", 0.5117, 0.1722, 0.6966], ["Al", 0.4896, 0.3357, 0.9436], ["O", 0.8003, 0.4575, 0.9054], ["O", 0.3319, 0.6735, 0.6699], ["Sc", 0.9807, 0.9351, 0.8112], ["Sc", 0.3025, 0.5817, 0.8707], ["Sc", 0.8153, 0.6102, 0.8191], ["Sc", 0.4766, 0.4258, 0.8114], ["Sc", 0.3026, 0.2315, 0.7534], ["Sc", 0.1306, 0.4716, 0.9301], ["Sc", 0.4613, 0.9611, 0.7532], ["Sc", 0.5019, 0.8251, 0.6957], ["Sc", 0.6929, 0.3094, 0.8726], ["O", 0.862, 0.9788, 0.7184], ["Sc", 0.6687, 0.5175, 0.7018], ["O", 0.0603, 0.5239, 0.7306], ["Al", 0.577, 0.5141, 0.8807], ["O", 0.4816, 0.336, 0.7183], ["O", 0.7003, 0.6982, 0.7218], ["O", 0.342, 0.7862, 0.7244], ["O", 0.1834, 0.8596, 0.6714], ["O", 0.8365, 0.9896, 0.9121], ["O", 0.4908, 0.3408, 0.9028], ["O", 0.6642, 0.8223, 0.9615], ["O", 0.1684, 0.8269, 0.9619], ["O", 0.1598, 0.4318, 0.8447], ["O", 0.846, 0.4602, 0.7912], ["Al", 0.8263, 0.4907, 0.9437], ["O", 0.9782, 0.9729, 0.9628], ["O", 0.351, 0.1844, 0.9618], ["O", 0.9777, 0.4886, 0.9617], ["O", 0.0703, 0.7815, 0.7241], ["O", 0.8619, 0.1919, 0.6712], ["O", 0.9596, 0.2581, 0.7298], ["O", 0.5011, 0.6003, 0.8552], ["O", 0.4917, 0.4911, 0.6703], ["O", 0.4953, 0.9861, 0.9612], ["O", 0.9787, 0.978, 0.669], ["O", 0.3277, 0.2596, 0.8407], ["Sc", 0.9757, 0.6301, 0.7568], ["O", 0.1666, 0.9514, 0.844], ["Sc", 0.8212, 0.8155, 0.9333], ["Sc", 0.3105, 0.8308, 0.9323], ["O", 0.256, 0.3684, 0.7258], ["O", 0.5069, 0.7406, 0.8011], ["O", 0.5068, 0.9987, 0.6708], ["O", 0.791, 0.7785, 0.8348], ["O", 0.4941, 0.8291, 0.9104], ["Sc", 0.1403, 0.4187, 0.757], ["Al", 0.3426, 0.3419, 0.6918], ["Al", 0.6222, 0.7716, 0.835], ["O", 0.1459, 0.1103, 0.9033], ["O", 0.8348, 0.6516, 0.9612], ["O", 0.9516, 0.7604, 0.7878], ["O", 0.6679, 0.1843, 0.7252], ["O", 0.1744, 0.5959, 0.7896], ["O", 0.9869, 0.6146, 0.8439], ["Sc", 0.304, 0.1313, 0.8795], ["O", 0.6465, 0.4586, 0.8492], ["Sc", 0.1638, 0.6766, 0.6987], ["O", 0.6435, 0.5763, 0.7879], ["Sc", 0.4846, 0.652, 0.9333], ["Sc", 0.6692, 0.7577, 0.7652], ["Sc", 0.6693, 0.0127, 0.9341], ["O", 0.1628, 0.1009, 0.7182], ["O", 0.3227, 0.5012, 0.9102], ["O", 0.3217, 0.6575, 0.9615], ["O", 0.4898, 0.1303, 0.8517]]}, "definitions": "The barrier for holes is the channel's valence edge less the insulator's, and that for electrons is the insulator's conduction edge less the channel's. By our own rule, the glass's valence edge passes over one filled level for every 20 anions, which in oxides usually puts it 0.2 to 0.7 eV under the highest, and with nitrogen can put it further. Its conduction edge passes over up to as many empty levels that are spread over fewer than ten atoms.", "run_times": ["r²SCAN and HSE06 on the channel's crystal (8 atoms): 8 s on 16 vCPUs (Intel Xeon).", "melt, quench and vibrations of the glass with PET-MAD, 6 runs (110 atoms): 2,242 to 2,596 s each on 4 vCPUs (AMD EPYC).", "r²SCAN relaxation of the glass in the DFT code, 6 runs (110 atoms): 73 to 520 s each on 16 vCPUs (AMD EPYC, Intel Xeon).", "levels of the glass in the DFT code, once with HSE06 and twice with dielectric-dependent PBE0, 6 runs (110 atoms): 226 to 497 s each on 16 vCPUs (AMD EPYC, Intel Xeon).", "melt and quench of the insulator on the channel with PET-MAD, 10 runs (280 atoms): 595 to 3,584 s each on 16 vCPUs (AMD EPYC, Intel Xeon).", "r²SCAN relaxation of the stack in the DFT code, 10 runs (376 atoms): 177 to 753 s each on 16 vCPUs (AMD EPYC, Intel Xeon)."]}